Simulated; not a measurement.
{"formula": "CdCr2Se4", "space_group": "Fd-3m", "property": "effective masses", "method": {"name": "r²SCAN without spin–orbit coupling or phonons, as the bare bands' conductivity masses, averaged over each edge's carriers at 300 K", "program": "The DFT code and BoltzTraP2 26.3.1", "known_error": "We have no test on magnets, whose masses depend strongly on the functional."}, "notes": ["The distance to the next band is the least at one k-point, among the states within 0.1 eV of the edge.", "A density-of-states mass is that of one band with both spins which would hold as many carriers.", "Spin–orbit coupling splits a degenerate valence top, and in our tests on nine cubic crystals made the holes' density-of-states mass 1.8 times lighter.", "The moments are held in their order, which a real crystal may have lost at 300 K. Another order, even of nearly the same energy, can halve or double a heavy mass.", "Coordinates of k are in the reciprocal axes of the conventional cell.", "The remaining notes are on the crystal's structure and ground state.", "r²SCAN can choose the wrong magnetic order, or give one to a crystal that really has none."], "caution": "The crystal's structure or ground state is in some doubt; see the notes after the results.", "values": {"electron_mass_mₑ": 0.52, "electron_density_of_states_mass_mₑ": 1.0, "effective_density_of_conduction_states_at_300_K_per_cm3": 2.6e+19, "conduction_bottom_at": "near k = (0.86, 0, 0)", "distance_to_the_next_conduction_band_of_its_spin_eV": 0.0, "distance_to_the_conduction_bottom_of_the_other_spin_eV": 0.09, "hole_mass_mₑ": 2.3, "hole_density_of_states_mass_mₑ": 3.7, "effective_density_of_valence_states_at_300_K_per_cm3": 1.8e+20, "valence_top_at": "Γ", "distance_to_the_next_valence_band_of_its_spin_eV": 0.0, "distance_to_the_valence_top_of_the_other_spin_eV": 0.11}, "structure": {"origin_choice": 2, "cell": {"a": 10.81}, "sites": [["Cd", "8a", 0.125, 0.125, 0.125], ["Cr", "16d", 0.5, 0.5, 0.5], ["Se", "32e", 0.2646, 0.2646, 0.2646]], "relaxed_in": "r²SCAN", "starting_structure": "a measured one from the Crystallography Open Database"}, "ground_state": {"method": "r²SCAN", "program": "dft", "energy_above_hull_meV_per_atom": 0, "magnetic_order": "ferromagnetic"}, "notes_on_the_results": {"notes": ["Three bands of one spin meet at the valence top.", "The remaining notes are on the crystal's structure and ground state.", "Without a U, the gap in r²SCAN of a compound with moments on an open d shell can be several times too narrow."]}, "run_times": {"this_property": ["r²SCAN single point with band energies, 6 runs (14 atoms, 128 k-points, spin-polarised): from 11 s (bands at 16 k-points) to 81 s (bands at 320 k-points) on 16 vCPUs (AMD EPYC), summing to 3.9 min.", "r²SCAN single point with band energies (14 atoms, 128 k-points, bands at 2 k-points, spin-polarised): 20 s on 4 vCPUs (AMD EPYC).", "BoltzTraP2, band interpolation and Boltzmann transport (14 atoms, 11 bands, 311 irreducible k-points): 11 s on 4 vCPUs (AMD EPYC).", "Together these used 64 vCPU-minutes."]}}